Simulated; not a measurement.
{"formula": "Y2ZnS4", "space_group": "Pnma", "property": "orbital make-up of the electronic states", "method": {"name": "r²SCAN, with Löwdin's projections of the states", "program": "our DFT code", "known_error": "In our tests on 61 crystals, our DFT code and VASP agreed within 0.05 eV on a centre and 1 point on a share nine times in ten, but another choice of orbitals often changes a share by 10 to 60% of itself, and typically moves a centre by 0.1 eV, or by 0.3 for an early metal's d and 0.7 for a metal's p."}, "notes": ["Our DFT code projects the states on free atoms' orbitals, made orthogonal by Löwdin's method, and our own script averages over energy, so counts and shares are approximate.", "A shell's centre is the mean energy of the middle 80% of its filled states, over all its element's atoms, and its marks are the means around their 10% and 90% points. Its count includes its share of the bonds, so a formally empty shell has one too.", "In our tests against measurement (in arXiv:1505.05245 and arXiv:2007.11150), r²SCAN put the d states of Zn and Cd 1.6 to 3.2 eV too high.", "Energies are from the valence-band top, and states are counted down to −17 eV. A shell may have gaps between its marks, so its centre is a mean and needn't be a level. Weight in a distant band can pull a mark far out, and the centre too.", "The shares of the highest filled and the lowest empty state are means over any states that are degenerate with them. Those within 0.3 eV can differ, since a flatter band nearby can outweigh that state.", "The rest of the states lies in shells that aren't named, such as most elements' outer s, or in no orbital, as between the atoms. Most metals' empty p shells aren't projected on, so their neighbours' counts and shares take in part of that weight.", "The d shell of Y is wide enough to take in part of the neighbours' states, so its weight in the filled states can be too high.", "The remaining notes are on the crystal's structure and ground state.", "The gap in r²SCAN is typically 20 to 30% too narrow, by our tests."], "caution": "The crystal's structure or ground state is in some doubt; see the notes after the results.", "structure": {"cell": {"a": 13.518, "b": 7.892, "c": 6.306}, "sites": [["Y", "4a", 0, 0, 0], ["Y", "4c", 0.2336, 0.25, 0.4947], ["Zn", "4c", 0.4081, 0.25, 0.912], ["S", "4c", 0.0687, 0.25, 0.7414], ["S", "4c", 0.4096, 0.25, 0.2738], ["S", "8d", 0.1679, 0.5158, 0.2463]], "relaxed_in": "r²SCAN", "starting_structure": "a calculated one from the Materials Project"}, "values": {"filled_shells": {"Y 4d": {"electrons_per_atom": 1.7, "centre_eV": null, "lower_mark_eV": null, "upper_mark_eV": -1.0}, "Zn 3d": {"electrons_per_atom": 10.0, "centre_eV": -5.87, "lower_mark_eV": -6.0, "upper_mark_eV": -5.3}, "S 3p": {"electrons_per_atom": 4.9, "centre_eV": -1.77, "lower_mark_eV": -3.6, "upper_mark_eV": -0.6}}, "shares_within_0.3_eV_of_the_valence_band_top_percent": {"S 3p": 92, "Y 4d": 3, "Zn 3d": 3, "the rest": 2}, "shares_within_0.3_eV_of_the_conduction_band_bottom_percent": {"Y 4d": 76, "S 3p": 6, "the rest": 17}, "shares_of_the_highest_filled_state_percent": {"S 3p": 96, "Zn 3d": 2, "Y 4d": 1, "the rest": 1}, "shares_of_the_lowest_empty_state_percent": {"Y 4d": 79, "S 3p": 6, "the rest": 15}}, "ground_state": {"method": "r²SCAN", "program": "our DFT code", "energy_above_hull_meV_per_atom": 17, "magnetic_order": "none"}, "notes_on_the_results": {"notes": ["Part of Y 4d lies far down, among the s bands, which pull its lower mark down to −11.6 eV, and can pull its centre too, which comes out at −3.26 eV, so neither is given as a value.", "The remaining notes are on the crystal's structure and ground state.", "Learned potentials relaxed some other structures of this formula and put them higher, and DFT didn't calculate them, so one may still be lower."]}, "run_times": {"this_property": ["Our DFT code, r²SCAN single point with density of states (28 atoms, 48 k-points, 252-point k-mesh for the density of states): 56 s on 16 vCPUs (AMD EPYC)."]}}